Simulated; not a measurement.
{"reaction": "[Bi(SO₄)(H₂O)₆]⁺ + H₂O ⇌ [Bi(SO₄)(OH)(H₂O)₆] + H⁺", "what": "Loss of a proton from Bi(III) with 1 × sulfate, at a net charge of +1", "ligand": {"name": "sulfate", "as_a_neutral_molecule": "H₂SO₄", "SMILES_without_its_movable_protons,_and_with_its_donors_numbered": "[O-:1]S([O-:2])(=[O:3])=[O:4]"}, "about": "An equilibrium in water at 25 °C and infinite dilution, of the sort that decides what wet etches, cleans and polishes dissolve and keep in solution. A complex here has one central atom, and is given in its lowest form found, with whatever number of bound waters that has. Ions and ligands are crossed to fill series, so many of these species would really precipitate, polymerise or react further, or form too slowly to be seen, and none of that is considered.", "series": ["Loss of a proton from M(III) with 1 × sulfate, at a net charge of +1", "Loss of a proton from Bi(III) with 1 × L, at a net charge of +1", "Loss of a proton from Bi(III) with n × sulfate, at a net charge of +3 − 2n", "Loss of a proton from Bi(III) with 1 × sulfate, at a net charge of q"], "method": {"solvent": "There are two models of the water, both inside a continuum. The fuller one gives each solute 12 explicit outer waters, beyond any that are bound to its centre. The other has no outer waters. The continuum has no hydrogen bonds, and hydrates small or highly charged ions too weakly, so without outer waters a reaction that neutralises charge is often too favourable by many powers of ten.", "structures": "The learned potential OrbMol-v2, with a cheap continuum and corrections from DFT, searched the number of bound waters, the donors, the protons' places, the shape and the conformation. The lowest forms were then relaxed in B3LYP-D4 by PySCF, in C-PCM water with SMD's radii, with def2-SVP on H to F, def2-TZVP on heavier atoms (less the main groups' f functions), and diffuse functions on N, chalcogens and halogens. They were ranked by their free energy in ωB97M-V, the main method, less 8 kJ/mol for each bound water, which is our estimate of its gain from outer waters. The lowest was given outer waters, as were any close second and any likely form with one or two more bound waters, which may last only among outer ones. The lowest of those was then taken, by that method and the potential's vibrations, or by DFT's own where those were in doubt. It's used in every method. The model with no outer waters uses the form from which that cluster was begun, which needn't be its own lowest. Except under its clusters, a species is described below as it is with no outer waters.", "outer_waters": "The learned potential searched about 250 arrangements of the outer waters on that form, and B3LYP-D4 relaxed the whole of the likeliest cluster in which the solute keeps its protons and ligands. Its vibrations are from one-sided differences of DFT's forces, less the potential's estimate of their anharmonic error. A solute X has the chemical potential of X(H₂O)₁₂, less that of (H₂O)₁₂ at a twelfth of the liquid's concentration. One minimum so stands for the liquid's many arrangements. Bound waters may come off as it relaxes, which leaves more than 12 outer ones, and those further ones are subtracted at water's own chemical potential. The solute's conformation isn't searched again among the waters, so it may keep an inner hydrogen bond that they would really open. A free ligand, or an ion with only water's ligands, usually has the mean of two or three independent searches. Any CCSD(T) value with outer waters is ωB97M-V's, plus what CCSD(T) changes in the reaction without them, in which each proton is for this counted as H₃O⁺ less H₂O. There is none if a species has another form among the waters.", "free_energies": "All methods share the terms for nuclear motion: a rigid rotor with B3LYP-D4's unscaled harmonic vibrations, from differences of its forces, with Grimme's free-rotor entropy for modes under about 100 cm⁻¹. Small imaginary wavenumbers, which waters' nearly free turns often give, count as real. The terms include the spin's multiplicity and the symmetry number, which for a complex and its clusters is that of its donors on the nearest ideal polyhedron, halved if it's chiral and its ligand isn't. A linear complex has the whole molecule's, if that is larger. Other forms, conformers and orbital degeneracy aren't counted. Solutes are at 1 mol/L, and water is the pure liquid.", "energies": "Final energies are single points by PySCF, in the def2-TZVPD basis with density fitting, in SMD's continuum of water at 25 °C, with SMD18's radii for Br and I and at least 2 Å for each metal. Elements past Kr have def2's scalar-relativistic core potentials, and there is no other relativity, no spin–orbit coupling and no counterpoise correction. The second continuum is C-PCM, with 1.2 times the van der Waals radii (1.32 Å for H, and at least 2.4 Å for metals) and no surface tensions. The values in a vacuum are on the same structures. There most ions with two or more negative charges don't bind their last electrons, which only the basis holds in. CCSD(T) is a composite estimate of its basis limit in a vacuum, with ωB97M-V's solvation energy added: Hartree–Fock in quadruple zeta, MP2's correlation extrapolated from triple and quadruple zeta (both by PySCF), and Psi4's DLPNO-CCSD(T) less its local MP2 in triple zeta, with its normal cut-offs, but for a tight one on pairs and looser ones on triples. The bases are jun-cc-pV(n+d)Z for H, B to F and Al to Cl, cc-pwCVnZ for the d block, and aug-cc-pwCVnZ less its highest diffuse shell for the heavier p block, with core potentials from Cu on. The d block's outer cores and the heavier p block's d shells are correlated, and other cores are frozen. On 14 small reactions of ours, the local approximation was 0.014 eV (0.6% of their mean size) from canonical CCSD(T) on average, and at most 0.04 eV (3%), and bound every complex a little too weakly.", "water": "With outer waters, a water molecule's chemical potential is the step from (H₂O)₁₂ to (H₂O)₁₃, by the means of about 16 searches of each. Without them, it's that of one molecule in the continuum, at 55.34 mol/L.", "protons": "With outer waters, the proton's chemical potential is calculated, as the step from (H₂O)₁₂ to H⁺(H₂O)₁₂. Without them it isn't calculated: its hydration free energy is −1112.5 kJ/mol, which Tissandier and colleagues derived from measurements (as given by Kelly, Cramer and Truhlar, J. Phys. Chem. B 111, 408).", "properties": "Charges, spins and Wiberg's bond orders are of ωB97M-V's orbitals in SMD, in intrinsic atomic orbitals that are built on the free atoms' Hartree–Fock orbitals. The frontier levels are that calculation's too, where the lowest empty one is often a diffuse state, and the dipole is about the centre of mass.", "tests": "Of 464 species that were searched again with twice the starts, 13 came out over 14 kJ/mol lower with outer waters, which is 2.5 powers of ten in a constant, and 13 as much higher. The largest fall was 25 kJ/mol. Of 925 searches of outer waters on ions that had several, 1 ended over 25 kJ/mol above their middle one, or the lower of two. Such a stray is left out, but wouldn't be noticed in a complex with a ligand, which nearly always has only one. In 189 reactions with no outer waters, ωB97M-V/def2-QZVPPD was 2.9 kJ/mol from the main method on average (4.2% of their free energies' mean size). In 189 reactions with no outer waters, ωB97M-V by Psi4 was 0.9 kJ/mol from the main method on average (1.3% of their free energies' mean size).", "runs": "The runs below include those on rival forms, whose warnings needn't apply to the forms that are used."}, "results": [{"model": "with 12 outer waters", "equation": "[Bi(SO₄)(H₂O)₆]⁺ + H₂O ⇌ [Bi(SO₄)(OH)(H₂O)₆] + H⁺", "known_error": "Against 183 pKa values of complexes and oxoacids that were measured, or follow from measured constants, ωB97M-V's values with 12 outer waters were 1.6 powers of ten off on average (26% of their mean size), with a mean error of −0.3. The other methods' average misses were: PBE0-D3(BJ) 2.2, r²SCAN-D4 2.6, CCSD(T) 2.1 (on 81). Between like-charged cases that differ only in the ion or the ligand, the 1548 changes were off by 55% of their measured mean size, and 90% of the 1221 of a power of ten or more had the right sign. Within one oxidation state, the 563 changes were off by 80% of their measured mean size, and 85% of the 362 of a power of ten or more had the right sign. The check of ωB97M-V, whose marks were 2 powers of ten, 50% and 85%, was missed. For the 50 with this case's charges, the mean error was −0.1, with a standard deviation of 2.5. For the 4 with this ion, the mean error was +0.4. Too few have this ligand to give an error for those.", "scatter": "Independent searches of one solute's outer waters scatter by about 6 kJ/mol, which here is a standard deviation of about 1.4 in the value.", "pKa": {"ωB97M-V": 2.2, "PBE0-D3(BJ)": 2.8, "r²SCAN-D4": 0.8}, "agreement": "The 3 methods agree in sign, and span 2.0, or 91% of ωB97M-V's value. They share the structures and the model of the water, whose errors aren't in that spread."}, {"model": "with no outer waters", "equation": "[Bi(SO₄)(H₂O)₆]⁺ ⇌ [Bi(SO₄)(OH)(H₂O)₅] + H⁺", "known_error": "Against 184 pKa values of complexes and oxoacids that were measured, or follow from measured constants, ωB97M-V's values with no outer waters were 3.7 powers of ten off on average (61% of their mean size), with a mean error of −1.6. The other methods' average misses were: PBE0-D3(BJ) 3.7, r²SCAN-D4 3.6, LC-ωPBE-D3(BJ) 3.8, CCSD(T) 4.3 (on 98). Between like-charged cases that differ only in the ion or the ligand, the 1583 changes were off by 91% of their measured mean size, and 87% of the 1256 of a power of ten or more had the right sign. Within one oxidation state, the 564 changes were off by 118% of their measured mean size, and 85% of the 363 of a power of ten or more had the right sign. The check of ωB97M-V, whose marks were 2 powers of ten, 50% and 85%, was missed. For the 50 with this case's charges, the mean error was −2.6, with a standard deviation of 3.1. For the 4 with this ion, the mean error was −2.9. Too few have this ligand to give an error for those.", "pKa": {"ωB97M-V": -0.1, "PBE0-D3(BJ)": 3.2, "r²SCAN-D4": 1.8, "LC-ωPBE-D3(BJ)": 2.8, "CCSD(T)": 1.5}, "agreement": "The 5 methods differ in sign, and span 3.3. They share the structures and the model of the water, whose errors aren't in that spread.", "in_another_continuum": {"ωB97M-V in C-PCM": -5.2}}], "free_energy's_parts_kJ_per_mol": {"ωB97M-V energy in a vacuum": 873.8, "ωB97M-V SMD solvation": 286.6, "the protons' cited hydration": -1112.5, "B3LYP-D4 nuclear motion, with spin and symmetry": -48.2, "total with no outer waters": -0.4, "ωB97M-V change to the model with outer waters": 13.1, "total with 12 outer waters": 12.6}, "species": [{"species": "[Bi(SO₄)(H₂O)₆]⁺", "spin": "singlet", "coordination_number": 7, "shape": "capped trigonal prismatic", "opposite_each_other": ["H₂O and H₂O", "H₂O and sulfuryl O of SO₄"], "bonds_to_the_centre": [{"donor": "sulfuryl O of SO₄", "B3LYP-D4_lengths_Å": [2.311], "ωB97M-V_bond_orders": [0.4]}, {"donor": "H₂O", "B3LYP-D4_lengths_Å": [2.425, 2.433, 2.5, 2.539, 2.559, 2.608], "ωB97M-V_bond_orders": [0.3, 0.3, 0.24, 0.22, 0.21, 0.18]}], "ωB97M-V_charges_e": {"Bi": 1.85, "SO₄": -1.54, "H₂O, on average": 0.12}, "most_positive_proton": {"on": "O", "ωB97M-V_charge_e": 0.435, "B3LYP-D4_bond_length_Å": 0.973}, "ωB97M-V_levels_eV": {"highest filled": -10.192, "lowest empty": 0.485}, "ωB97M-V_dipole_D": 28.55, "ωB97M-V_SMD_solvation_energy_kJ_per_mol": -610.5, "CCSD_T1_diagnostic": 0.0146, "B3LYP-D4_zero_point_energy_kJ_per_mol": 426.0, "symmetry_number": 0.5, "searched": {"relaxations by the learned potential": 660, "constitutions ranked by DFT": 84, "forms that DFT began to relax": 17}, "other_forms": [{"form": "[Bi(SO₄)(H₂O)₇]⁺", "spin": "singlet", "shape": "dodecahedral", "donors": {"sulfuryl O of SO₄": 1, "H₂O": 7}, "free_energy_above_it_with_no_outer_waters_kJ_per_mol": {"ωB97M-V": 1.0, "PBE0-D3(BJ)": 7.6, "r²SCAN-D4": -0.1, "LC-ωPBE-D3(BJ)": 7.3}}, {"form": "[Bi(SO₄)(H₂O)₆]⁺", "spin": "singlet", "shape": "square antiprismatic", "donors": {"sulfuryl O of SO₄": 2, "H₂O": 6}, "free_energy_above_it_with_no_outer_waters_kJ_per_mol": {"ωB97M-V": 0.2, "PBE0-D3(BJ)": 7.7, "r²SCAN-D4": 3.7, "LC-ωPBE-D3(BJ)": 4.3}}], "B3LYP-D4_harmonic_wavenumbers_cm⁻¹": "1i 35 39 45 63 70 78 86 92 100 104 112 121 127 131 140 173 194 210 215 229 237 262 284 313 381 387 398 400 403 441 442 446 459 508 516 534 572 585 606 618 641 879 921 969 986 1070 1168 1563 1566 1567 1570 1580 1593 3094 3138 3729 3736 3740 3743 3772 3773 3807 3816 3820 3823", "B3LYP-D4_atoms_Å": "Bi 0.000 0.000 0.000; O -0.168 2.074 1.007; S -0.215 3.474 0.376; O -0.289 4.451 1.455; O 1.017 3.627 -0.436; O -1.414 3.518 -0.498; O 0.695 -0.342 2.417; O 2.141 -1.489 -0.030; O -1.498 1.111 -1.550; O 1.607 1.219 -1.360; O -0.564 -1.747 -1.783; O -2.242 -0.505 0.985; H 2.309 -1.858 -0.913; H -2.339 -0.121 1.874; H 0.578 -1.258 2.721; H 0.233 -2.173 -2.141; H -1.152 1.106 -2.458; H 2.518 0.948 -1.154; H 0.172 0.203 3.029; H -1.574 2.074 -1.279; H -1.029 -1.381 -2.554; H 2.048 -2.261 0.552; H -2.965 -0.122 0.459; H 1.528 2.184 -1.101", "forms_compared_with_outer_waters": {"about": "Each is from its own search, and as DFT left it. Their free energies are by ωB97M-V and the learned potential's vibrations, and are unsure by about 10 kJ/mol. ", "forms": [{"form": "[Bi(SO₄)(H₂O)₆]⁺", "spin": "singlet", "shape": "capped trigonal prismatic", "donors": {"sulfuryl O of SO₄": 1, "H₂O": 6}, "free_energy_kJ_per_mol": 0}, {"form": "[Bi(SO₄)(H₂O)₇]⁺", "spin": "singlet", "shape": "dodecahedral", "donors": {"sulfuryl O of SO₄": 1, "H₂O": 7}, "free_energy_kJ_per_mol": 1}]}, "its_clusters_with_outer_waters": [{"hydrogen_bonds_given_to_the_outer_waters": 10, "hydrogen_bonds_taken_from_them": 7, "ωB97M-V_charge_on_them_e": 0.36, "B3LYP-D4_bonds_to_the_centre_Å": {"sulfuryl O of SO₄": [2.341], "H₂O": [2.395, 2.438, 2.512, 2.543, 2.552, 2.61]}, "ωB97M-V_chemical_potential_less_that_with_no_outer_waters_kJ_per_mol": -28.2}], "the_first_cluster's_B3LYP-D4_atoms_Å": "Bi 0.000 0.000 0.000; O 0.223 1.821 1.453; S 0.581 3.277 1.246; O 0.603 3.905 2.580; O 1.894 3.351 0.578; O -0.471 3.887 0.389; O 0.254 -0.809 2.365; O 1.565 -2.088 0.001; O -0.889 1.816 -1.362; O 2.090 0.950 -0.683; O -0.085 -0.836 -2.400; O -2.384 0.306 0.859; H 1.497 -2.621 -0.824; H -2.360 0.112 1.828; H 0.392 -1.782 2.471; H 0.340 -1.718 -2.509; H -0.371 1.888 -2.209; H 2.828 0.442 -0.225; H -0.517 -0.530 2.922; H -0.807 2.680 -0.894; H -1.038 -0.930 -2.693; H 1.409 -2.694 0.763; H -2.644 1.264 0.824; H 2.144 1.873 -0.322; O 1.209 -3.329 2.402; H 2.001 -3.155 2.977; H 0.838 -4.180 2.677; O -2.956 2.953 1.133; H -3.721 3.405 0.748; H -2.158 3.421 0.795; O -3.976 -1.243 -0.755; H -3.435 -0.717 -0.118; H -3.967 -2.148 -0.409; O 3.368 -2.497 3.831; H 3.325 -2.649 4.787; H 3.231 -1.526 3.716; O 1.230 -3.255 -2.465; H 1.998 -3.354 -3.051; H 0.719 -4.074 -2.568; O 3.804 -0.566 0.641; H 3.544 -0.285 1.551; H 3.179 -1.297 0.439; O -1.902 2.868 3.768; H -1.024 3.227 3.529; H -2.435 2.993 2.954; O 0.525 1.543 -3.643; H 0.499 0.599 -3.366; H 1.449 1.814 -3.528; O 2.591 2.656 4.132; H 2.317 2.668 5.062; H 1.875 3.128 3.650; O 2.756 0.086 3.110; H 2.735 0.993 3.499; H 1.823 -0.122 2.877; O -1.938 0.159 3.560; H -2.454 -0.242 4.275; H -1.899 1.136 3.743; O -2.646 -0.939 -3.108; H -2.884 -1.665 -3.705; H -3.163 -1.101 -2.277"}, {"species": "[Bi(SO₄)(OH)(H₂O)₅]", "spin": "singlet", "coordination_number": 7, "shape": "distorted pentagonal bipyramidal", "opposite_each_other": ["H₂O and OH"], "bonds_to_the_centre": [{"donor": "sulfuryl O of SO₄", "B3LYP-D4_lengths_Å": [2.361], "ωB97M-V_bond_orders": [0.34]}, {"donor": "OH", "B3LYP-D4_lengths_Å": [2.144], "ωB97M-V_bond_orders": [0.68]}, {"donor": "H₂O", "B3LYP-D4_lengths_Å": [2.467, 2.566, 2.605, 2.619, 2.821], "ωB97M-V_bond_orders": [0.27, 0.2, 0.18, 0.17, 0.11]}], "ωB97M-V_charges_e": {"Bi": 1.76, "SO₄": -1.58, "H₂O, on average": 0.08, "OH": -0.57}, "most_positive_proton": {"on": "O", "ωB97M-V_charge_e": 0.429, "B3LYP-D4_bond_length_Å": 0.972}, "ωB97M-V_levels_eV": {"highest filled": -9.977, "lowest empty": 0.615}, "ωB97M-V_dipole_D": 25.1, "ωB97M-V_SMD_solvation_energy_kJ_per_mol": -323.9, "CCSD_T1_diagnostic": 0.0147, "B3LYP-D4_zero_point_energy_kJ_per_mol": 392.9, "symmetry_number": 1, "searched": {"relaxations by the learned potential": 220, "constitutions ranked by DFT": 29, "forms that DFT began to relax": 9}, "other_forms": [{"form": "[Bi(SO₄)(OH)(H₂O)₄]", "spin": "singlet", "shape": "pentagonal bipyramidal", "donors": {"sulfuryl O of SO₄": 2, "H₂O": 4, "OH": 1}, "free_energy_above_it_with_no_outer_waters_kJ_per_mol": {"ωB97M-V": -10.0, "PBE0-D3(BJ)": -5.4, "r²SCAN-D4": -5.0, "LC-ωPBE-D3(BJ)": -10.4}}, {"form": "[Bi(SO₄)(OH)(H₂O)₃]", "spin": "singlet", "shape": "octahedral", "donors": {"sulfuryl O of SO₄": 2, "H₂O": 3, "OH": 1}, "free_energy_above_it_with_no_outer_waters_kJ_per_mol": {"ωB97M-V": -9.0, "PBE0-D3(BJ)": -5.2, "r²SCAN-D4": -1.4, "LC-ωPBE-D3(BJ)": -12.1}}], "B3LYP-D4_harmonic_wavenumbers_cm⁻¹": "61i 16 31 44 47 57 64 81 96 102 118 128 133 142 145 160 171 176 191 198 206 224 246 267 285 383 394 396 412 434 445 450 469 474 500 510 571 587 594 610 781 814 912 954 988 1065 1145 1558 1571 1577 1588 1594 3102 3368 3727 3746 3749 3776 3784 3811 3812 3824 3829", "B3LYP-D4_atoms_Å": "Bi 0.000 0.000 0.000; O 1.469 -1.611 -0.906; S 1.333 -2.650 -2.014; O 0.146 -3.490 -1.692; O 1.116 -1.932 -3.292; O 2.558 -3.448 -2.043; O -1.469 -1.960 -0.294; O -2.292 0.440 1.159; O -0.464 0.213 -2.774; O 0.649 -0.836 1.864; O 2.325 1.014 -0.388; O 0.172 2.204 1.405; H -2.263 -1.726 -0.803; H 0.002 2.029 2.346; H -2.525 -0.284 1.763; H 2.296 1.818 -0.933; H 1.068 -1.699 1.711; H 0.116 -0.520 -3.100; H -0.967 -2.630 -0.847; H -2.281 1.238 1.713; H -0.035 1.029 -3.074; H 1.084 2.537 1.376; H 2.766 0.345 -0.940", "forms_compared_with_outer_waters": {"about": "Each is from its own search, and as DFT left it. Their free energies are by ωB97M-V and the learned potential's vibrations, and are unsure by about 10 kJ/mol. ", "forms": [{"form": "[Bi(SO₄)(OH)(H₂O)₆]", "spin": "singlet", "shape": "square antiprismatic", "donors": {"sulfuryl O of SO₄": 1, "H₂O": 6, "OH": 1}, "free_energy_kJ_per_mol": 0}, {"form": "[Bi(SO₄)(OH)(H₂O)₅]", "spin": "singlet", "shape": "pentagonal bipyramidal", "donors": {"sulfuryl O of SO₄": 1, "H₂O": 5, "OH": 1}, "free_energy_kJ_per_mol": 4}, {"form": "[Bi(SO₄)(OH)(H₂O)₄]", "spin": "singlet", "shape": "pentagonal bipyramidal", "donors": {"sulfuryl O of SO₄": 2, "H₂O": 4, "OH": 1}, "free_energy_kJ_per_mol": 5}]}, "its_clusters_with_outer_waters": [{"its_form_in_this_cluster": {"form": "[Bi(SO₄)(OH)(H₂O)₆]", "spin": "singlet", "shape": "square antiprismatic", "donors": {"sulfuryl O of SO₄": 1, "H₂O": 6, "OH": 1}}, "hydrogen_bonds_given_to_the_outer_waters": 9, "hydrogen_bonds_taken_from_them": 9, "ωB97M-V_charge_on_them_e": 0.0, "B3LYP-D4_bonds_to_the_centre_Å": {"sulfuryl O of SO₄": [2.44], "OH": [2.248], "H₂O": [2.482, 2.547, 2.584, 2.595, 2.722, 2.795]}, "ωB97M-V_chemical_potential_less_that_with_no_outer_waters_kJ_per_mol": -22.2}], "the_first_cluster's_B3LYP-D4_atoms_Å": "Bi 0.000 0.000 0.000; O 1.951 -1.217 -0.816; S 2.162 -2.315 -1.815; O 1.623 -3.578 -1.243; O 1.429 -1.999 -3.068; O 3.612 -2.418 -2.078; O -0.616 -2.509 0.064; O -2.595 -0.015 0.023; O -0.929 -0.707 -2.540; O -0.203 -0.576 2.164; O 1.143 1.837 -1.653; O 1.987 1.093 1.009; H -1.430 -2.639 -0.476; H 2.216 0.623 1.859; H -2.899 0.091 0.943; H 0.524 1.914 -2.413; H -0.514 -1.496 2.158; H -0.130 -1.182 -2.863; H 0.087 -3.037 -0.377; H -2.947 -0.865 -0.314; H -0.957 0.156 -3.014; H 2.815 1.070 0.441; H 1.939 1.415 -2.014; O -0.987 2.240 0.702; H -1.536 2.016 1.494; H -0.272 2.857 1.015; O 3.803 -2.427 2.375; H 3.239 -3.166 2.021; H 4.368 -2.834 3.049; O 4.277 1.060 -0.342; H 4.652 0.184 -0.078; H 4.176 0.961 -1.318; O -0.914 1.863 -3.474; H -1.040 2.254 -4.351; H -1.515 2.355 -2.851; O 2.226 -0.320 3.265; H 1.297 -0.535 2.981; H 2.768 -1.099 3.001; O 2.227 -4.356 1.317; H 2.678 -5.212 1.266; H 2.051 -4.101 0.380; O -2.312 0.963 2.703; H -2.462 1.208 3.627; H -1.522 0.351 2.689; O 1.161 3.621 1.559; H 1.519 4.252 0.917; H 1.624 2.766 1.374; O 5.174 -1.515 0.130; H 4.722 -1.852 0.937; H 4.662 -1.891 -0.618; O -2.834 -2.290 -1.511; H -3.381 -2.882 -2.047; H -2.270 -1.765 -2.130; O -2.385 3.045 -1.544; H -1.902 2.806 -0.717; H -2.373 4.013 -1.572; O 4.223 0.325 -3.022; H 4.150 -0.619 -2.779; H 3.444 0.478 -3.601; O 1.893 0.275 -4.586; H 1.690 -0.544 -4.081; H 1.154 0.872 -4.392"}], "run_times": ["a search by a learned potential (OrbMol-v2, with a cheap continuum), with single points by B3LYP-D4 in C-PCM water in PySCF (21 atoms): 357 s on 16 vCPUs (AMD EPYC).", "relaxation of the likeliest forms by B3LYP-D4 in C-PCM water, in PySCF, 2 runs (21 to 24 atoms): 759 to 860 s each on 8 vCPUs (AMD EPYC, Intel Xeon).", "a search by a learned potential (OrbMol-v2, with a cheap continuum), with single points and forces by B3LYP-D4 in C-PCM water in PySCF, 3 runs (24 to 27 atoms): 514 to 1,135 s each on 16 vCPUs (AMD EPYC).", "relaxation of the likeliest forms by B3LYP-D4 in C-PCM water, in PySCF, 2 runs (26 to 27 atoms): 1,074 to 1,218 s each on 16 vCPUs (AMD EPYC).", "a search by a learned potential (OrbMol-v2, with a cheap continuum), with single points by B3LYP-D4 in C-PCM water in PySCF (3 atoms): 18 s on 8 vCPUs (AMD EPYC).", "relaxation of the likeliest forms by B3LYP-D4 in C-PCM water, in PySCF (3 atoms): 17 s on 4 vCPUs (AMD EPYC).", "vibrations by B3LYP-D4 in C-PCM water, in PySCF (3 atoms): 5 s on 4 vCPUs (AMD EPYC).", "def2-TZVPD single points in PySCF, in four functionals in SMD water, and in ωB97M-V also in C-PCM and a vacuum, 12 runs (3 to 24 atoms): 11 to 1,257 s each on 4 vCPUs (AMD EPYC).", "def2-TZVPD single points in PySCF, in four functionals in SMD water, and in ωB97M-V also in C-PCM and a vacuum, 3 runs (27 atoms): 729 to 755 s each on 8 vCPUs (AMD EPYC, Intel Xeon).", "vibrations by B3LYP-D4 in C-PCM water, in PySCF, 6 runs (17 to 27 atoms): 305 to 1,622 s each on 16 vCPUs (AMD EPYC, Intel Xeon).", "a search of outer waters by a learned potential (OrbMol-v2, with a cheap continuum), 5 runs (56 to 63 atoms): 696 to 1,794 s each on 32 vCPUs (AMD EPYC, Intel Xeon).", "relaxation with outer waters by B3LYP-D4 in C-PCM water, in PySCF, 4 runs (59 to 63 atoms): 979 to 2,897 s each on 32 vCPUs (AMD EPYC, Intel Xeon).", "def2-TZVPD single points in PySCF, in three functionals in SMD water, 5 runs (56 to 63 atoms): 671 to 1,376 s each on 32 vCPUs (AMD EPYC, Intel Xeon).", "vibrations with outer waters by B3LYP-D4 in C-PCM water, in PySCF, 7 runs (60 to 62 atoms): 2,117 to 3,407 s each on 32 vCPUs (AMD EPYC, Intel Xeon).", "a search for forms with more bound waters by a learned potential (OrbMol-v2, with a cheap continuum), with single points by B3LYP-D4 in C-PCM water in PySCF (26 atoms): 92 s on 8 vCPUs (Intel Xeon).", "relaxation with outer waters by B3LYP-D4 in C-PCM water, in PySCF (56 atoms): 1,062 s on 16 vCPUs (Intel Xeon)."]}